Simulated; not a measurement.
{"fragment": "P", "formula": "P", "face": "γ-TiAl(110)", "about": "Part of a survey of atoms and small clusters of C, B, Si and P, some with N or O, which a precursor or co-reactant might leave in the thermal atomic layer deposition of TiAl on itself. The slab was cut from the crystal at rev-vdW-DF2's lattice (a = 2.808, c = 4.064 Å), and is 8.4 Å thick, with its lowest 57% of atoms held and Al outermost. Its indices are those of the usual four-atom cell, whose a is √2 times that one. In rev-vdW-DF2 it had the lowest surface energy, by only 1 to 3%, of 8 endings of 5 low-index faces that aren't polar, each in its smallest cell, at chemical potentials midway between those of the film's equilibria with its two neighbouring solids. In rev-vdW-DF2's tests of this slab with Cl, CO and an adatom, a finer k-mesh than the energies' moved an energy of adsorption by up to 0.02 eV (1.3%), a wider cell (where the site was the same) by 0.02 eV (1.4%), and more held layers by 0.09 eV (6.0%), where the percentages are of those energies' mean size. The film is taken to be this form of the crystal, though it may grow in another, or be amorphous. The clean slab has no moment in rev-vdW-DF2, but r²SCAN+rVV10 has a magnetic state that is 5 meV an atom lower, which isn't used.", "method": "Plane-wave PAW DFT. rev-vdW-DF2 made the structures and vibrations, from starts that learned potentials proposed, and r²SCAN+rVV10, optB88-vdW and RPBE are single points on those structures. optB88-vdW is close kin to rev-vdW-DF2, so their agreement shows little, and RPBE has no dispersion, so it binds large fragments too weakly. A star marks what is adsorbed. Each fragment is alone in its cell on a clean face, where a film that grows is crowded and rough. Energies are electronic, with no zero-point energy unless they say so. The slab is Al48Ti36, with its lowest 48 atoms held, in a cell of 1.37 nm² by 22.5 Å, with a dipole correction. Its k-mesh is 2×2 shifted for structures and 3×3 for energies, which are extrapolated from a Gaussian smearing of 0.2 eV. Each energy had a search for lower electronic states. rev-vdW-DF2's also tested for a magnet, and the other methods have spin only where it found one. Free molecules and solids were relaxed in rev-vdW-DF2 too, in cells and meshes of their own, and each method has one cutoff for them and the slab. Atoms count as bonded within 1.22 times the sum of their covalent radii plus 0.1 Å, and hollows of different stacking aren't told apart. Wavenumbers are with the slab held still, so by the reduced mass the stretch of a bond to one of its atoms is too low, by up to about half where that atom is much the lighter.", "search": "The learned potential PET-MAD relaxed 32 starts, which were made by docking it at random sites. Another learned potential relaxed 48 more starts. DFT relaxed 1 of the proposed structures.", "known_errors": ["Against 9 binding energies of H, O and small molecules on Ru, Rh and Ir, derived from measurements, the mean absolute error was 0.33 eV (29% of the mean size) in rev-vdW-DF2, 0.49 (43%) in r²SCAN+rVV10, 0.33 (29%) in optB88-vdW and 0.29 (25%) in RPBE. In rev-vdW-DF2, all of them were too strong. RPBE's error is mostly that of NH₃ and two alkanes, which it binds too weakly or not at all. In rev-vdW-DF2, 7 differences between them of over 0.2 eV (0.61 on average) were 25% off, and 100% had the right sign. So rev-vdW-DF2 missed our pass mark (0.2 eV and 25%, with differences under 50% off and 85% right in sign). Trends between faces are barely tested. No measured case had a halogen, a precursor or a large ligand, or was on Mo or a compound.", "No measured case had B, Si, P, a bare cluster or a C–C scission, and the error in an energy of formation grows with each atom.", "A random 75 early fragments were searched again, about three times as hard and from another seed. In rev-vdW-DF2 that found a state over 0.1 eV lower (3% of a mean formation energy) in 6 of them, by at most 0.8 eV. The larger ones among them had had about 50 to 65 starts on PET-MAD, where later ones have 112."], "formation_energy_eV": {"reaction": "PH3(g) → P* + 1.5 H2(g)", "rev-vdW-DF2": -1.51, "r²SCAN+rVV10": -1.53, "optB88-vdW": -1.49, "RPBE": -1.12, "range": "0.41 eV, 29% of their mean size (0.04 eV without RPBE)", "signs": "agree"}, "in_rev-vdW-DF2": {"bonded": "P to 2 Al and 2 Ti", "bonds_to_the_slab_Å": {"P1–Al(s)": [2.36, 2.36], "P1–Ti(s)": [2.56, 2.56]}, "bader_charge_e": -1.71, "work_function_eV": {"clean": 4.29, "with_it": 4.37}, "d_band_centre_of_the_bonded_atoms_when_clean_eV": 1.13, "largest_move_of_a_slab_atom_Å": 0.23, "wavenumbers_cm-1": "78 246 315", "structure_Å": "P1 0.00 0.00 0.86; Ti(s) 0.00 1.38 -1.30; Ti(s) 0.00 -1.38 -1.30; Al(s) 2.23 0.00 0.10; Al(s) -2.23 0.00 0.10"}, "run_times": ["a search for a fragment's poses with the learned potential PET-MAD (85 atoms): 133 s on 16 vCPUs (Intel Xeon).", "relaxations with a learned potential, and not DFT (85 atoms): 7 s on one shared H100.", "rev-vdW-DF2 relaxation of a slab, 2 runs (84 to 85 atoms): 24 to 38 s each on 16 vCPUs (AMD EPYC).", "rev-vdW-DF2 single point on a slab, with a search for lower electronic states, 3 runs (84 to 85 atoms): 16 to 382 s each on 16 vCPUs (AMD EPYC).", "r²SCAN+rVV10 single point on a slab, with a search for lower electronic states, 2 runs (84 to 85 atoms): 80 to 119 s each on 16 vCPUs (AMD EPYC).", "optB88-vdW single point on a slab, with a search for lower electronic states, 2 runs (84 to 85 atoms): 35 to 67 s each on 16 vCPUs (AMD EPYC, Intel Xeon).", "RPBE single point on a slab, with a search for lower electronic states, 2 runs (84 to 85 atoms): 23 to 62 s each on 16 vCPUs (AMD EPYC, Intel Xeon).", "rev-vdW-DF2 force constants of an adsorbate by finite differences in the DFT code (85 atoms): 94 s on 16 vCPUs (Intel Xeon)."]}